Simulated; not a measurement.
{"formula": "Sr2FeCrO6", "space_group": "P1", "property": "band gap", "method": {"name": "HSE06, without phonons or spin–orbit coupling", "program": "dft", "known_error": "In our tests on 44 magnetic insulators of 3d metals, HSE06 missed the measured gap, mostly an edge of absorption, by 0.7 eV on average, and was usually too wide."}, "notes": ["Whether the gap is direct is judged in the zone of the magnetic cell, which is twice as large as the crystal's primitive cell and folds its bands.", "HSE06 can hold up moments and open a false gap in a compound that is really a metal, as many with one d electron or a mixed valence are.", "The remaining notes are on the crystal's structure and ground state.", "r²SCAN+U can choose the wrong magnetic order, or give one to a crystal that really has none.", "With a U, an order of the d orbitals can distort a crystal far more than it really does."], "values": {"band_gap_eV": 1.54, "gap_type": "indirect", "least_direct_gap_eV": 1.65, "sizes_of_the_largest_moments_within_atomic_spheres_μB": {"Fe": 3.9, "Cr": 0.91, "O": 0.16}}, "structure": {"cell": {"a": 5.433, "b": 5.433, "c": 5.442, "alpha": 118.97, "beta": 118.97, "gamma": 91.7}, "sites": [["Sr", "1a", 0, 0, 0], ["Sr", "1a", 0.4989, 0.5003, 0.9994], ["Fe", "1a", 0.7516, 0.2527, 0.5066], ["Cr", "1a", 0.2552, 0.7546, 0.5091], ["O", "1a", 0.0084, 0.0005, 0.4976], ["O", "1a", 0.0123, 0.5223, 0.5046], ["O", "1a", 0.4595, 0.957, 0.4461], ["O", "1a", 0.4882, 0.501, 0.4922], ["O", "1a", 0.5014, 0.9999, 0.9755], ["O", "1a", 0.9798, 0.4833, 0.9935]], "relaxed_in": "r²SCAN+U (U = 2.5 eV on Fe and 1 eV on Cr)", "starting_structure": "a calculated one from the Alexandria database"}, "ground_state": {"method": "r²SCAN+U", "program": "dft", "energy_above_hull_meV_per_atom": 70, "band_gap_eV": 0.49, "magnetic_order": "antiferromagnetic"}, "notes_on_the_results": {"notes": ["The remaining notes are on the crystal's structure and ground state.", "The crystal's structure is within 0.1 Å of space group Cm.", "The crystal's relaxation began in space group I4/mmm with 10 atoms in the primitive cell, and didn't keep that symmetry."]}, "run_times": {"this_property": ["HSE06 single point with band energies (20 atoms, 32 k-points, bands at 4 k-points, spin-polarised): 69 s on 16 vCPUs (AMD EPYC)."]}}